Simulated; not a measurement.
{"formula": "Na2LaNpO6", "space_group": "P2_1/c", "property": "refractive index and optical absorption", "method": {"name": "r²SCAN with spin–orbit coupling, by independent particles, with the shift that would give HSE06's gap without the coupling, and without excitons, local fields or phonons", "program": "dft", "known_error": "In our tests it missed 15 measured gaps of compounds of Tl, Pb or Bi by 0.4 eV on average, mostly too low, and eight refractive indices were 4% too high."}, "notes": ["Each transition is smeared by 0.1 eV, which limits how well an onset is placed.", "The remaining notes are on the crystal's structure and ground state.", "Where empty 5f levels set the gap, that in r²SCAN can be far narrower than a hybrid functional's, and we haven't tested it against measurement.", "With spin–orbit coupling a gap in r²SCAN is usually too narrow, so it needn't be nearer the real one than the gap without."], "values": {"refractive_index_at_long_wavelengths": 2.02, "electronic_permittivity": 4.1, "refractive_index_at_589_nm": 2.1, "birefringence_at_long_wavelengths": 0.009, "birefringence_at_589_nm": 0.009, "abbe_number": 15, "onset_of_direct_absorption_at_1_per_μm_eV": 2.85, "onset_above_band_gap_eV": 0.1, "onset_of_direct_absorption_at_10_per_μm_eV": 4.19, "direct_absorption_at_589_nm_per_μm": 0, "efficiency_of_an_ideal_solar_cell_0.5_μm_thick_by_direct_absorption_percent": 6.1}, "structure": {"cell": {"a": 5.788, "b": 6.012, "c": 10.167, "beta": 124.61}, "sites": [["Na", "4e", 0.2359, 0.0416, 0.7411], ["La", "2a", 0, 0, 0], ["Np", "2d", 0.5, 0, 0.5], ["O", "4e", 0.1615, 0.1682, 0.4518], ["O", "4e", 0.2674, 0.7195, 0.4289], ["O", "4e", 0.3853, 0.0621, 0.2744]], "relaxed_in": "r²SCAN", "starting_structure": "a calculated one from the Alexandria database"}, "ground_state": {"method": "r²SCAN", "program": "dft", "energy_above_hull_meV_per_atom": 53, "magnetic_order": "none"}, "notes_on_the_results": {"notes": ["Every transition is moved up by 1.74 eV, which without the coupling would make the least direct gap 3.15 eV, as in HSE06. The coupling narrows r²SCAN's least direct gap by 0.36 eV, to 1.05 eV, which the shift makes 2.78 eV. It narrows r²SCAN's band gap by 0.40 eV, and the same change turns the 3.14 eV in HSE06 into 2.75 eV.", "The polarisations' onsets lie close together: their spread, from where one reaches 1 per μm to where all do, is 0.03 eV.", "Up to 10 eV, the mean ε₂, smoothed by 0.1 eV, has 5 peaks, of which the lowest in energy and the most prominent are 0.73 at 3.6 eV, 5.5 at 4.9 eV, 2.9 at 6.4 eV and 6.6 at 7.5 eV.", "Sunlight (AM1.5G) offers 3.6 mA/cm² above the band gap of 2.75 eV, of which a film 500 nm thick on a mirror, with no reflection at its front, absorbs 2.7. With only the radiative loss of a perfect absorber with that gap, a film's efficiency would be 6.1%. That is as uncertain as the absorption near the edge.", "Without the coupling, by the same functional and shift, absorption would reach 1 per μm at 4.02 eV, which is 0.88 eV above its band gap of 3.14 eV; the index at 589 nm would be 2.10; the Abbe number would be 18.8; a film's efficiency would be 1.5%.", "With an empty 5f shell, the real absorption can begin far under HSE06's gap. UO₃'s begins about 1 eV under it (Wei et al., Chem. Sci. 16, 6744, 2025), and uranyl salts absorb from 2.5 eV (Skrodzki et al., Sci. Rep. 8, 11629, 2018), though our HSE06 gives UO₂F₂ a gap of 5.0 eV. The shift exceeds the unshifted direct gap with the coupling, so the strength of the absorption near the edge is uncertain. r²SCAN misplaces the f levels of La and Np, so the transitions from or to them are unreliable."]}, "run_times": {"this_property": ["r²SCAN single point (20 atoms, 36 k-points): 17 s on 4 vCPUs (Intel Xeon).", "HSE06 single point with band energies (20 atoms, 60 k-points, bands at 7 k-points): 5.5 min on 16 vCPUs (Intel Xeon).", "r²SCAN+SOC single point with band energies (20 atoms, 36 k-points, with a search for the band edges over many further k-points): 14 min on 16 vCPUs (Intel Xeon).", "r²SCAN+SOC single point with independent-particle optics (20 atoms, 36 k-points, 972-point k-mesh for the optics, 220 empty bands): 62 min on 32 vCPUs (Intel Xeon).", "r²SCAN single point with independent-particle optics (20 atoms, 36 k-points, 972-point k-mesh for the optics, 110 empty bands): 1.8 min on 16 vCPUs (AMD EPYC).", "r²SCAN single point with independent-particle optics (20 atoms, 60 k-points, 110 empty bands, k·p interpolation between the k-points): 15 min on 4 vCPUs (Intel Xeon).", "Together these used 40 vCPU-hours."]}}